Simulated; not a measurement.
{"title": "On HfF₄(100), one Hf atom takes 4 acac in exchange for the surface's halide", "sort": "ligand exchange", "process": "A model of a step in thermal atomic layer etching. Materials and reagents are varied systematically, so this pair needn't be a known or workable etch.", "surface": "HfF₄(100). The reacting atom is one of the top Hf atoms, chosen for its low coordination. It starts with 6 F as neighbours, of which 1 F is terminal.", "notation": "Each energy is that of its equation's right side less the left, so it's negative where energy is released. What isn't in square brackets is a gas. acac is acetylacetonate.", "series": [{"series": "On fluorides and fluorinated surfaces, a metal atom takes 4 acac in exchange for the surface's halide", "what_changes": "the surface", "here": "HfF₄(100)"}, {"series": "On surfaces of HfF₄, a metal atom takes 4 acac in exchange for the surface's halide", "what_changes": "the face or the site", "here": "HfF₄(100)"}, {"series": "On HfF₄(100), one Hf atom takes 4 of an anionic ligand in exchange for the surface's halide", "what_changes": "the ligand", "here": "acac"}, {"series": "On HfF₄(100), one Hf atom takes one acac after another", "what_changes": "their number", "here": 4}, {"series": "On fluorides and fluorinated surfaces, a metal atom takes as many acac as its valence", "what_changes": "the surface", "here": "HfF₄(100)"}], "method": {"slab": "The slab was cut from the crystal, at r²SCAN+rVV10's lattice, as a stoichiometric and nonpolar one whose ending the learned potential PET-MAD chose. Both its sides were relaxed in r²SCAN+rVV10 before its lowest atoms were held. For this record DFT relaxed all but the 54 held atoms of the slab's 160 (Hf₃₂F₁₂₈), in a periodic cell of 12.51 by 12.51 Å at 104° (1.52 nm²) that is 32.5 Å high.", "dft": "Plane-wave PAW DFT in our DFT code, with a cutoff of 570 eV (around which the plane waves fade out), the Γ point alone, Gaussian smearing of 0.02 eV and a dipole correction. Each gas is one molecule in a box, at the same cutoff. Structures were converged on r²SCAN+rVV10's own forces, to 0.03 eV/Å unless a doubt says otherwise, by our optimiser, in which a learned potential only chooses the next point. Each energy is then a single point with a search for lower electronic states, magnetic ones included. The values in HSE06-D3(BJ), rev-vdW-DF2, RPBE and ωB97M-V are such single points on r²SCAN+rVV10's structures, and not those methods' own minima or saddles. RPBE has no dispersion term, so can put a state that dispersion binds, as it does a large adsorbed molecule, far too high.", "search": "Each changed surface was searched with the potential PET-MAD-S 1.6, learned from r²SCAN without spin, with D3(BJ) added, in 432 to 576 relaxations from random starts, short hot dynamics, ligands placed anew and hops of anions. Only forms in which every ligand is whole and bonded to the reacting atom, and no other metal atom has moved by over 1.6 Å, were counted. Those counts include a deeper search, from new starts and with more moves of anions, for the surface with 3 acac on its Hf atom and 3 F fewer, the surface with 4 acac on its Hf atom and 4 F fewer and the surface without its Hf atom and 4 F. For the surface with 3 acac on its Hf atom and 3 F fewer, DFT also relaxed a form that was found from another start, or on the matching slab of Zr. For the surface with 4 acac on its Hf atom and 4 F fewer, DFT also relaxed a form that was found from another start, or on the matching slab of Zr. The vacancy was also searched without the limit on moves, which gained 0.1 eV at most. Molecules' shapes and spins were searched with the learned potential OrbMol-v2. DFT relaxed the lowest one or few of each, and its own lowest is given. A lower form may exist.", "crystal": "The bulk crystal is HfF₄ in the space group C2/c, relaxed in r²SCAN+rVV10, with a 3×3×4 mesh of k-points."}, "known_errors": ["This sort missed our check against the temperatures at which chlorosilanes and TiCl₄ begin to etch fluoride powders, which tests only an order. Over 17 cases, the energy of an atom's whole removal from one flat face in r²SCAN+rVV10 put 28 of 38 like pairs (74%) in the measured order, where the mark was 75% and chance gives 50%. Those cases rest on seven slabs, and no other ligand or sort of surface was tested.", "A search with twice the effort and another seed led DFT to a form of one of the changed surfaces over 0.1 eV lower in 11 of 46 repeated cases (by up to 1.33 eV). Those repeats were made without any deeper search. On halides, slabs with 1.5 to 2.1 times the atoms changed 12 cases' energies by 0.076 eV on average (2.1% of their mean size), and by at most 0.22. VASP, on the same structures and where it found the same total moments, changed 26 cases' energies by 0.035 eV on average (1.3% of their mean size), and by at most 0.18. A finer k-mesh changed 24 cases' energies by 0.007 eV on average (0.2% of their mean size), and by at most 0.08.", "With two or more ligands on the atom, one search alone can miss a far lower form. ", "Molecules and crystals passed our check of the changes between like cases, against measured or tabulated enthalpies, which include the vibrations that these energies lack. r²SCAN+rVV10's mean errors, with their shares of the enthalpies' mean size, were 0.17 eV (5%) for 19 sublimations of halides, 0.10 eV (9%) for 13 gaseous dimers and adducts, 0.31 eV (33%) for 9 gas reactions that each exchange two to four F for Cl (half of it from InF₃ alone) and 0.33 eV (35%) for 4 reactions that form gaseous acetylacetonates. In the first two groups its values mostly lie above the enthalpies. On r²SCAN+rVV10's structures the four shares were 4, 8, 50 and 52% in HSE06-D3(BJ); 11, 10, 39 and 46% in rev-vdW-DF2; 43, 42, 41 and 53% in RPBE; 4, 5, 35 and 24% in ωB97M-V.", "Energies are electronic ones, extrapolated to no smearing, with no zero-point, thermal or entropy terms and no spin–orbit coupling. They hold for this slab and coverage, and the slab's size wasn't varied for this case.", "These are differences between minima. No barrier was calculated, nor any decomposition of the ligands, and each gas is the one written molecule, though some would condense or form larger ones."], "doubts": ["Some of these results are doubtful; see the notes after them."], "values": [{"quantity": "energy to take up the last ligand from its acid", "definition": "[the surface with 3 acac on its Hf atom and 3 F fewer] + Hacac → [the surface with 4 acac on its Hf atom and 4 F fewer] + HF", "eV": {"r²SCAN+rVV10": 0.9, "HSE06-D3(BJ)": 0.95, "rev-vdW-DF2": 0.74, "RPBE": 1.5, "ωB97M-V": 0.71}, "agreement": "The 4 methods with dispersion agree on the sign, and span 0.24 eV, or 27% of r²SCAN+rVV10's value. RPBE, without dispersion, has the same sign as r²SCAN+rVV10."}, {"quantity": "energy for the atom to leave with its ligands", "definition": "[the surface with 4 acac on its Hf atom and 4 F fewer] → [the surface without its Hf atom and 4 F] + Hf(acac)₄", "eV": {"r²SCAN+rVV10": 4.19, "HSE06-D3(BJ)": 3.71, "rev-vdW-DF2": 3.04, "RPBE": -1.68, "ωB97M-V": 4.43}, "agreement": "The 4 methods with dispersion agree on the sign, and span 1.39 eV, or 33% of r²SCAN+rVV10's value. RPBE, without dispersion, has the opposite sign to r²SCAN+rVV10."}, {"quantity": "energy for the atom to leave as its plain halide", "definition": "[the starting surface] → [the surface without its Hf atom and 4 F] + HfF₄", "eV": {"r²SCAN+rVV10": 3.65, "HSE06-D3(BJ)": 3.23, "rev-vdW-DF2": 2.69, "RPBE": 0.81, "ωB97M-V": 3.69}, "agreement": "The 4 methods with dispersion agree on the sign, and span 1.00 eV, or 27% of r²SCAN+rVV10's value. RPBE, without dispersion, has the same sign as r²SCAN+rVV10."}, {"quantity": "energy of the whole removal from this site", "definition": "[the starting surface] + 4 Hacac → [the surface without its Hf atom and 4 F] + Hf(acac)₄ + 4 HF", "eV": {"r²SCAN+rVV10": 3.6, "HSE06-D3(BJ)": 3.29, "rev-vdW-DF2": 3.04, "RPBE": 2.69, "ωB97M-V": 3.24}, "agreement": "The 4 methods with dispersion agree on the sign, and span 0.56 eV, or 16% of r²SCAN+rVV10's value. RPBE, without dispersion, has the same sign as r²SCAN+rVV10."}, {"quantity": "energy of the whole removal from the bulk crystal", "definition": "[one Hf atom's share of the bulk crystal] + 4 Hacac → Hf(acac)₄ + 4 HF", "eV": {"r²SCAN+rVV10": 2.68, "HSE06-D3(BJ)": 2.44, "rev-vdW-DF2": 2.33, "RPBE": 2.37, "ωB97M-V": 2.33}, "agreement": "The 4 methods with dispersion agree on the sign, and span 0.35 eV, or 13% of r²SCAN+rVV10's value. RPBE, without dispersion, has the same sign as r²SCAN+rVV10."}, {"quantity": "energy to take up the last ligand from another reagent", "definition": "[the surface with 3 acac on its Hf atom and 3 F fewer] + Sn(acac)₂ → [the surface with 4 acac on its Hf atom and 4 F fewer] + SnF(acac)", "eV": {"r²SCAN+rVV10": 0.68, "HSE06-D3(BJ)": 0.72, "rev-vdW-DF2": 0.48, "RPBE": 0.94, "ωB97M-V": 0.56}, "agreement": "The 4 methods with dispersion agree on the sign, and span 0.24 eV, or 35% of r²SCAN+rVV10's value. RPBE, without dispersion, has the same sign as r²SCAN+rVV10."}, {"quantity": "energy of the whole removal from this site by that reagent", "definition": "[the starting surface] + 4 Sn(acac)₂ → [the surface without its Hf atom and 4 F] + Hf(acac)₄ + 4 SnF(acac)", "eV": {"r²SCAN+rVV10": 2.69, "HSE06-D3(BJ)": 2.37, "rev-vdW-DF2": 1.99, "RPBE": 0.43, "ωB97M-V": 2.65}, "agreement": "The 4 methods with dispersion agree on the sign, and span 0.70 eV, or 26% of r²SCAN+rVV10's value. RPBE, without dispersion, has the same sign as r²SCAN+rVV10."}], "notes": ["In the search for the surface with 3 acac on its Hf atom and 3 F fewer, the learned potential met a form 0.27 eV below the given one, in which a ligand was no longer bonded to the reacting atom, and which DFT didn't calculate. That form was passed over, so the state may be metastable.", "In the search for the surface with 4 acac on its Hf atom and 4 F fewer, the learned potential met a form 1.46 eV below the given one, in which a ligand was no longer bonded to the reacting atom, and which DFT didn't calculate. That form was passed over, so the state may be metastable.", "With 4 acac, the Hf atom has moved 2.8 Å from its site, and is already partly removed."], "states": {"about": "All of these are r²SCAN+rVV10's, unless a key names another method. An atom's number is its place in the cell, and a bonded neighbour is any atom within about 1.3 times the sum of the covalent radii. A slab's gap and edges are those of the whole thin slab at its k-points, surface states and underside included, so they aren't the material's own. Where a molecule has no bound empty level, its LUMO is a state of its box. The dipole is the whole cell's, and is positive where its positive end is on top. Numbers differ from state to state. Positions are those of the reacting atom, its ligands and their bonded neighbours, or of the atoms around a vacancy, with the vacuum along +z.", "each": [{"state": "the starting surface", "formula": "Hf₃₂F₁₂₈", "bonded_neighbours_Å": {"Hf30": "F148 1.87, F128 2.01, F134 2.02, F117 2.02, F139 2.04, F109 2.11"}, "bonds_that_tie_it_to_the_surface_Å": {"Hf30": [2.01, 2.02, 2.02, 2.04, 2.11]}, "bader_charges_e": {"Hf30": 2.91}, "gap_eV": {"r²SCAN+rVV10": 6.05, "HSE06-D3(BJ)": 7.61}, "band_edges_from_the_vacuum_eV": {"r²SCAN+rVV10": {"highest_filled": -10.83, "lowest_empty": -4.78}, "HSE06-D3(BJ)": {"highest_filled": -11.99, "lowest_empty": -4.38}}, "dipole_e_Å": 0.0, "positions_Å": "Hf30 4.20 6.51 17.83; F109 5.38 6.00 16.17; F117 4.10 4.52 18.15; F128 5.95 7.34 18.35; F134 3.69 8.34 17.14; F139 2.76 6.08 16.46; F148 3.32 6.80 19.46"}, {"state": "the surface with 3 acac on its Hf atom and 3 F fewer", "formula": "Hf₃₂C₁₅H₂₁O₆F₁₂₅", "other_starts_relaxed_by_dft_lie_higher_by_eV": [0.63, 0.63, 0.65], "bonded_neighbours_Å": {"Hf30": "O158 2.09, O172 2.09, O192 2.12, F145 2.09, F117 2.12, F128 2.13, F138 2.16, F109 2.16"}, "bonds_that_tie_it_to_the_surface_Å": {"Hf30": [2.09, 2.12, 2.13, 2.16, 2.16]}, "ligands'_bonds_to_metal_atoms_Å": ["acac: O158–Hf30 2.09, O164–Hf21 2.04", "acac: O172–Hf30 2.09, O178–Hf24 2.03", "acac: O186–Hf29 1.99, O192–Hf30 2.12"], "rise_from_its_starting_place_Å": 0.13, "bader_charges_e": {"Hf30": 2.94, "O158": -1.26, "O164": -1.27, "O172": -1.26, "O178": -1.27, "O186": -1.27, "O192": -1.26, "sum over the ligands": -1.81}, "gap_eV": {"r²SCAN+rVV10": 3.44, "HSE06-D3(BJ)": 4.28}, "dipole_e_Å": 2.08}, {"state": "the surface with 4 acac on its Hf atom and 4 F fewer", "formula": "Hf₃₂C₂₀H₂₈O₈F₁₂₄", "other_starts_relaxed_by_dft_lie_higher_by_eV": [0.49, 0.64, 0.64, 0.64, 1.65, 1.66, 2.11, 2.19], "bonded_neighbours_Å": {"Hf30": "O205 2.09, O171 2.11, O199 2.15, O185 2.16, O177 2.18, O157 2.23, F128 2.15, F144 2.16"}, "bonds_that_tie_it_to_the_surface_Å": {"Hf30": [2.15, 2.16]}, "ligands'_bonds_to_metal_atoms_Å": ["acac: O157–Hf21 2.19, O157–Hf30 2.23, O163–Hf21 2.09", "acac: O171–Hf30 2.11, O177–Hf30 2.18", "acac: O185–Hf29 2.25, O185–Hf30 2.16, O191–Hf29 2.19", "acac: O199–Hf30 2.15, O205–Hf30 2.09"], "rise_from_its_starting_place_Å": 1.75, "bader_charges_e": {"Hf30": 2.82, "O157": -1.27, "O163": -1.24, "O171": -1.25, "O177": -1.25, "O185": -1.28, "O191": -1.22, "O199": -1.25, "O205": -1.24, "sum over the ligands": -2.44}, "gap_eV": {"r²SCAN+rVV10": 3.36, "HSE06-D3(BJ)": 4.22}, "band_edges_from_the_vacuum_eV": {"r²SCAN+rVV10": {"highest_filled": -5.55, "lowest_empty": -2.19}, "HSE06-D3(BJ)": {"highest_filled": -6.04, "lowest_empty": -1.82}}, "dipole_e_Å": 2.91, "positions_Å": "Hf21 7.62 8.72 17.74; Hf29 2.58 10.20 17.12; Hf30 4.67 8.65 19.58; F128 5.87 9.66 18.11; F144 3.62 8.52 17.70; O157 6.15 7.33 18.57; C158 6.36 6.06 18.89; C159 5.18 5.18 18.79; C160 7.59 5.60 19.32; C161 8.62 6.49 19.67; C162 9.69 6.11 20.63; O163 8.66 7.69 19.24; H164 4.28 5.68 19.12; H165 5.32 4.24 19.33; H166 5.02 4.99 17.73; H167 7.68 4.56 19.60; H168 9.64 5.07 20.92; H169 9.59 6.75 21.51; H170 10.66 6.33 20.18; O171 4.15 9.49 21.46; C172 4.79 9.74 22.53; C173 3.93 10.05 23.72; C174 6.18 9.80 22.62; C175 7.02 9.67 21.51; C176 8.47 10.03 21.59; O177 6.59 9.32 20.36; H178 3.30 10.90 23.48; H179 4.51 10.26 24.61; H180 3.27 9.20 23.90; H181 6.62 10.09 23.56; H182 9.07 9.30 21.03; H183 8.81 10.12 22.62; H184 8.60 10.99 21.08; O185 3.71 10.51 19.04; C186 3.59 11.58 19.85; C187 4.85 12.26 20.21; C188 2.36 11.95 20.29; C189 1.20 11.26 19.84; C190 -0.01 11.17 20.71; O191 1.16 10.68 18.72; H192 4.66 13.16 20.79; H193 5.39 12.54 19.30; H194 5.52 11.60 20.76; H195 2.26 12.74 21.01; H196 -0.52 12.14 20.69; H197 0.30 10.97 21.74; H198 -0.69 10.41 20.33; O199 5.23 7.13 21.01; C200 4.58 6.33 21.76; C201 5.41 5.52 22.70; C202 3.20 6.16 21.70; C203 2.40 6.79 20.74; C204 0.96 6.45 20.59; O205 2.87 7.65 19.91; H206 6.06 4.87 22.11; H207 4.81 4.91 23.38; H208 6.06 6.19 23.28; H209 2.74 5.42 22.34; H210 0.85 5.90 19.65; H211 0.38 7.36 20.48; H212 0.60 5.83 21.40"}, {"state": "Hacac", "formula": "C₅H₈O₂", "bonded_neighbours_Å": {"H1": "O8 1.03"}, "bader_charges_e": {"H1": 0.65, "O8": -1.2}}, {"state": "HF", "formula": "HF", "bonded_neighbours_Å": {"H1": "F2 0.92"}, "bader_charges_e": {"H1": 0.72, "F2": -0.72}}, {"state": "the surface without its Hf atom and 4 F", "formula": "Hf₃₁F₁₂₄", "other_starts_relaxed_by_dft_lie_higher_by_eV": [0.05, 0.13, 0.31], "bonded_neighbours_Å": {"F136": "Hf30 1.91", "F115": "Hf24 1.88", "Hf21": "F126 1.88, F138 1.89, F108 2.01, F109 2.11, F125 2.13, F112 2.14", "Hf24": "F115 1.88, F140 1.89, F141 2.03, F116 2.07, F121 2.11, F130 2.13", "Hf29": "F143 1.86, F129 2.03, F123 2.05, F128 2.06, F127 2.06, F137 2.08", "Hf22": "F52 2.02, F50 2.03, F112 2.04, F53 2.04, F45 2.08, F118 2.08, F111 2.09", "F126": "Hf21 1.88", "Hf25": "F139 1.88, F131 1.91, F122 2.13, F141 2.14, F117 2.15, F114 2.16, F108 2.20"}, "gap_eV": {"r²SCAN+rVV10": 5.8, "HSE06-D3(BJ)": 7.39}, "dipole_e_Å": -0.1, "positions_Å": "Hf21 -1.84 -3.47 17.81; Hf22 -2.16 -6.42 15.01; Hf24 2.93 2.53 17.92; Hf25 -0.41 0.39 17.89; Hf29 2.57 10.26 16.90; F115 2.97 4.06 19.01; F126 -1.27 -4.56 19.22; F136 2.88 6.15 16.21"}, {"state": "Hf(acac)₄", "formula": "HfC₂₀H₂₈O₈", "other_starts_relaxed_by_dft_lie_higher_by_eV": [0.0], "bonded_neighbours_Å": {"Hf1": "8 O at 2.15 to 2.19"}, "bader_charges_e": {"Hf1": 2.81, "O2": -1.24, "O8": -1.24, "O16": -1.24, "O22": -1.24, "O30": -1.24, "O36": -1.24, "O44": -1.24, "O50": -1.24}, "homo_lumo_gap_eV": {"r²SCAN+rVV10": 3.56, "HSE06-D3(BJ)": 4.37}, "positions_Å": "Hf1 10.89 11.56 10.70; O2 10.85 9.41 10.53; C3 11.74 8.51 10.58; C4 11.23 7.12 10.84; C5 13.10 8.73 10.40; C6 13.60 9.99 10.04; C7 15.05 10.17 9.71; O8 12.89 11.04 9.97; H9 10.46 6.87 10.10; H10 10.74 7.10 11.82; H11 12.02 6.37 10.81; H12 13.78 7.89 10.43; H13 15.14 10.59 8.70; H14 15.61 9.23 9.76; H15 15.49 10.90 10.40; O16 9.60 13.33 10.81; C17 8.40 13.51 11.17; C18 7.79 14.83 10.76; C19 7.65 12.59 11.91; C20 8.23 11.42 12.42; C21 7.43 10.52 13.31; O22 9.42 11.06 12.20; H23 8.41 15.64 11.14; H24 6.77 14.94 11.11; H25 7.81 14.89 9.67; H26 6.64 12.84 12.17; H27 7.35 9.54 12.83; H28 6.43 10.90 13.51; H29 7.96 10.38 14.25; O30 11.94 10.87 12.50; C31 13.03 11.21 13.06; C32 13.56 10.25 14.09; C33 13.72 12.39 12.77; C34 13.19 13.36 11.93; C35 13.90 14.67 11.74; O36 12.10 13.24 11.29; H37 12.80 10.09 14.85; H38 14.48 10.60 14.55; H39 13.73 9.28 13.61; H40 14.64 12.60 13.30; H41 13.21 15.49 11.98; H42 14.17 14.78 10.69; H43 14.79 14.75 12.35; O44 11.18 12.52 8.80; C45 10.40 12.93 7.89; C46 11.00 13.92 6.93; C47 9.08 12.51 7.74; C48 8.53 11.51 8.55; C49 7.15 10.99 8.26; O50 9.13 10.99 9.53; H51 11.30 14.81 7.49; H52 10.31 14.20 6.14; H53 11.91 13.50 6.50; H54 8.50 12.90 6.91; H55 6.69 11.46 7.39; H56 6.52 11.15 9.14; H57 7.21 9.91 8.11"}, {"state": "HfF₄", "formula": "HfF₄", "bonded_neighbours_Å": {"Hf1": "F5 1.89, F2 1.89, F4 1.89, F3 1.89"}, "bader_charges_e": {"Hf1": 2.78, "F5": -0.69}}, {"state": "Sn(acac)₂", "formula": "SnC₁₀H₁₄O₄", "bonded_neighbours_Å": {"Sn1": "O8 2.15, O22 2.15, O2 2.26, O16 2.26"}, "bader_charges_e": {"Sn1": 1.45, "O22": -1.25}}, {"state": "SnF(acac)", "formula": "SnC₅H₇O₂F", "bonded_neighbours_Å": {"Sn1": "F2 1.96, O9 2.13, O3 2.13"}, "bader_charges_e": {"Sn1": 1.44, "F2": -0.76, "O9": -1.25}}]}, "notes_on_the_results": {"doubts": ["In the surface with 3 acac on its Hf atom and 3 F fewer the ligands come within 2.7 Å of their periodic images, so its energy is that of a crowded layer.", "In the surface with 4 acac on its Hf atom and 4 F fewer the ligands come within 2.5 Å of their periodic images, so its energy is that of a crowded layer."]}, "run_times": ["r²SCAN+rVV10 relaxation in our DFT code, with the learned potential PET-MAD choosing the steps, 22 runs (155 to 212 atoms): 59 to 376 s each on 16 vCPUs (AMD EPYC, Intel Xeon, Intel Xeon Platinum 8488C).", "r²SCAN+rVV10 single point in our DFT code, with a search for lower electronic states, 22 runs (155 to 212 atoms): 144 to 1,485 s each on 16 vCPUs (AMD EPYC, Intel Xeon, Intel Xeon Platinum 8488C).", "search for low forms with the learned potential PET-MAD and D3(BJ), 9 runs (155 to 212 atoms): 1,876 to 11,231 s each on 16 vCPUs (AMD EPYC, Intel Xeon).", "search for low forms with the learned potential PET-MAD and D3(BJ), 3 runs (155 to 160 atoms): 2,916 to 3,122 s each on 32 vCPUs (AMD EPYC).", "rev-vdW-DF2 single point in our DFT code, with a search for lower electronic states, 5 runs (155 to 212 atoms): 68 to 382 s each on 16 vCPUs (AMD EPYC, AMD EPYC 9755, Intel Xeon).", "RPBE single point in our DFT code, with a search for lower electronic states, 5 runs (155 to 212 atoms): 55 to 196 s each on 16 vCPUs (AMD EPYC, AMD EPYC 9755, Intel Xeon).", "HSE06-D3(BJ) single point in our DFT code, with a search for lower electronic states, 2 runs (155 to 160 atoms): 26 to 29 s each on one H200.", "ωB97M-V single point in our DFT code, with a search for lower electronic states, 2 runs (155 to 160 atoms): 72 to 75 s each on one H200.", "HSE06-D3(BJ) single point in our DFT code, with a search for lower electronic states, 3 runs (155 to 212 atoms): 26 to 46 s each on one H100.", "ωB97M-V single point in our DFT code, with a search for lower electronic states, 3 runs (155 to 212 atoms): 77 to 96 s each on one H100.", "search for a molecule's low forms with the learned potential OrbMol-v2, 6 runs (2 to 57 atoms): 16 to 932 s each on 8 vCPUs (AMD EPYC, Intel Xeon).", "r²SCAN+rVV10 relaxation of a molecule in our DFT code, with the learned potential OrbMol-v2 choosing the steps, 7 runs (2 to 57 atoms): 12 to 823 s each on 16 vCPUs (AMD EPYC).", "r²SCAN+rVV10 single point of a molecule in our DFT code, with a search for lower electronic states, 4 runs (2 to 16 atoms): 32 to 57 s each on 8 vCPUs (AMD EPYC).", "rev-vdW-DF2 single point of a molecule in our DFT code, with a search for lower electronic states, 4 runs (2 to 16 atoms): 18 to 34 s each on 8 vCPUs (AMD EPYC).", "RPBE single point of a molecule in our DFT code, with a search for lower electronic states, 4 runs (2 to 16 atoms): 9 to 20 s each on 8 vCPUs (AMD EPYC).", "HSE06-D3(BJ) single point of a molecule in our DFT code, with a search for lower electronic states, 5 runs (5 to 57 atoms): 11 to 19 s each on one H200.", "ωB97M-V single point of a molecule in our DFT code, with a search for lower electronic states, 4 runs (15 to 57 atoms): 21 to 52 s each on one H200.", "HSE06-D3(BJ) single point of a molecule in our DFT code, with a search for lower electronic states (2 atoms): 19 s on 8 vCPUs (AMD EPYC).", "ωB97M-V single point of a molecule in our DFT code, with a search for lower electronic states (2 atoms): 66 s on 8 vCPUs (AMD EPYC).", "r²SCAN+rVV10 single point of a molecule in our DFT code, with a search for lower electronic states, 3 runs (29 to 57 atoms): 47 to 133 s each on 16 vCPUs (AMD EPYC).", "rev-vdW-DF2 single point of a molecule in our DFT code, with a search for lower electronic states, 2 runs (29 to 57 atoms): 32 to 49 s each on 16 vCPUs (AMD EPYC).", "RPBE single point of a molecule in our DFT code, with a search for lower electronic states, 2 runs (29 to 57 atoms): 17 to 44 s each on 16 vCPUs (AMD EPYC).", "ωB97M-V single point of a molecule in our DFT code, with a search for lower electronic states (5 atoms): 17 s on one H100.", "r²SCAN+rVV10 single point of the bulk crystal in our DFT code, with a search for lower electronic states (30 atoms): 32 s on 16 vCPUs (AMD EPYC).", "rev-vdW-DF2 single point of the bulk crystal in our DFT code, with a search for lower electronic states (30 atoms): 13 s on 16 vCPUs (AMD EPYC).", "RPBE single point of the bulk crystal in our DFT code, with a search for lower electronic states (30 atoms): 12 s on 16 vCPUs (AMD EPYC).", "HSE06-D3(BJ) single point of the bulk crystal in our DFT code, with a search for lower electronic states (30 atoms): 26 s on one H200.", "ωB97M-V single point of the bulk crystal in our DFT code, with a search for lower electronic states (30 atoms): 43 s on one H200."]}